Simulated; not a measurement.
{"formula": "Na2Am(CO3)(PO4)", "space_group": "P2_1/m", "property": "magnetic ground state among collinear orders", "method": {"name": "r²SCAN", "program": "dft", "known_error": "On compounds of Ce, Yb and the actinides in our tests, it told rightly whether a magnet has a net moment or is an antiferromagnet in 29 of 41, and gave moments to 30 of 43 that have no magnetic order."}, "notes": ["The moments are spins alone, and a site's is that within a sphere whose radius is about 0.4 of its atom's shortest bond.", "A label such as O1 counts that element's sites, in the structure's order.", "The values with spin–orbit coupling rest on a further run, with no atom moved and the spins started along c. All the others leave it out.", "Nearly all the compounds of Am from which the hull is built are copies of like elements' compounds, so a missing competing phase is likelier than usual.", "A partly filled 5f shell has several states in r²SCAN, and a calculation can end in one that is up to 0.1 eV per atom above the lowest, with another gap and another ranking of the magnetic orders. In our tests against measurement, r²SCAN bound trivalent americium too weakly, by about 0.8 eV for each Am atom, and tetravalent by 0.4. So it can make americium divalent where it really isn't.", "The moments on americium are the spins alone, without the orbital moment. In trivalent americium, the usual kind, the orbital moment cancels the spin, so americium may really have no moment.", "r²SCAN puts the filled 5f levels of americium too high and the empty ones too low, so the real gap may be much wider than r²SCAN's, as it was by 1.5 to 2 eV in our tests of three dioxides.", "The ground state's two gaps alone don't show whether spin–orbit coupling has inverted the bands.", "With spin–orbit coupling a gap in r²SCAN is usually too narrow, unless the bands are inverted, so it needn't be nearer the real one than the gap without."], "caution": "Some of these results are doubtful; see the notes after them.", "values": {"magnetic_order": "ferromagnetic", "kind_of_order_is_decided_in_this_method": false, "net_moment_μB_per_formula_unit": 6.0, "magnetisation_T": 0.41, "site_moments_μB": {"Am": 5.51, "O1": -0.03}, "with_spin_orbit": {"sizes_of_spin_moments_μB": {"Am": 5.34}, "net_spin_moment_μB_per_formula_unit": 5.86}, "without_it_on_the_same_k_points": {"sizes_of_spin_moments_μB": {"Am": 5.51}, "net_spin_moment_μB_per_formula_unit": 6.0}, "list_of_orders": [{"order": "spins opposed in none of the Am–Am pairs at 4.60 Å, none at 4.89 Å, none at 5.16 Å and all at 8.55 Å", "energy_meV_per_magnetic_atom": 0.0}, {"order": "parallel spins", "energy_meV_per_magnetic_atom": 0}, {"order": "spins opposed in half of the Am–Am pairs at 4.60 Å, half at 4.89 Å, none at 5.16 Å and half at 8.55 Å", "energy_meV_per_magnetic_atom": 0.4}, {"order": "spins opposed in all of the Am–Am pairs at 4.60 Å, all at 4.89 Å, none at 5.16 Å and none at 8.55 Å", "energy_meV_per_magnetic_atom": 0.7}, {"order": "spins opposed in none of the Am–Am pairs at 4.60 Å, all at 4.89 Å, all at 5.16 Å and all at 8.55 Å", "energy_meV_per_magnetic_atom": 2.2}]}, "structure": {"cell": {"a": 5.16, "b": 7.063, "c": 9.276, "beta": 89.67}, "sites": [["Na", "4f", 0.2475, 0.0078, 0.2035], ["Am", "2e", 0.2231, 0.25, 0.5984], ["C", "2e", 0.245, 0.25, 0.9047], ["P", "2e", 0.7223, 0.25, 0.4053], ["O", "2e", 0.0282, 0.25, 0.8332], ["O", "2e", 0.2536, 0.25, 0.0392], ["O", "2e", 0.4323, 0.25, 0.3644], ["O", "2e", 0.4517, 0.25, 0.823], ["O", "2e", 0.7212, 0.25, 0.5737], ["O", "4f", 0.1328, 0.5738, 0.6475]], "relaxed_in": "r²SCAN", "starting_structure": "a guess, made by putting other elements into another crystal's structure, with its cell estimated from like compounds, by learned potentials and a fit to DFT's volumes"}, "ground_state": {"method": "r²SCAN", "program": "dft", "energy_above_hull_meV_per_atom": 36}, "notes_on_the_results": {"notes": ["By their coarse meshes of k-points, the list's energies can be several meV off.", "The magnetic order is undecided, since the lowest states are too close to rank with confidence. One of them has opposed spins and no net moment, and the values are for another. The pairs that O bridges at over 140° are Am–O–Am at 5.16 Å (170°).", "This is the lowest state found from ten collinear starts. The list's distances and energies, per Am, are from rougher runs with fewer k-points, on the structure relaxed from parallel spins. With the full k-points, and relaxed only where that promised a gain, the best other state lies within 0.1 meV per Am of it. In the rougher runs, an opposed order at +2.3 meV per Am has a gap in r²SCAN that is 0.20 eV wider than parallel spins'. The list leaves out further states, from +0.8 up."]}}